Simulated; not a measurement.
{"formula": "KAuS5", "space_group": "Ibam", "property": "elastic stiffness", "method": {"name": "r²SCAN, from the stresses under strains of about 1% with the atoms relaxed, at 0 K", "program": "dft", "known_error": "In our tests of r²SCAN on semiconductors and insulators without moments, the bulk modulus was typically 6% from the measured one (167 crystals), and the shear modulus 4%, mostly too high (57)."}, "notes": ["The constants are the independent ones, in Voigt's notation, with x along a and y in the plane of a and b.", "The first three moduli are a polycrystal's, as Hill's means of Reuss's and Voigt's bounds, and they give the sound speeds and the Debye temperature. The hydrostatic bulk modulus is a single crystal's, in the limit of zero pressure. The minimum conductivity is Cahill's estimate of what vibrations alone would carry in the same solid fully disordered, at high temperature, and isn't the crystal's.", "An elastically stable crystal can still have unstable vibrations.", "The values leave out spin–orbit coupling.", "The remaining notes are on the crystal's structure and ground state.", "The gap in r²SCAN is typically 20 to 30% too narrow, by our tests."], "structure": {"cell": {"a": 8.463, "b": 10.869, "c": 15.601}, "sites": [["K", "4a", 0, 0, 0.25], ["K", "4d", 0.5, 0, 0], ["Au", "8g", 0, 0.3633, 0.25], ["S", "8j", 0.0669, 0.161, 0], ["S", "16k", 0.2006, 0.3608, 0.1493], ["S", "16k", 0.2086, 0.1795, 0.1072]], "relaxed_in": "r²SCAN", "starting_structure": "a measured one from the Crystallography Open Database"}, "values": {"bulk_modulus_GPa": 15.6, "shear_modulus_GPa": 7.0, "young_modulus_GPa": 18.2, "poisson_ratio": 0.3, "elastically_stable": true, "elastic_constants_GPa": {"C11": 16.8, "C12": 8.3, "C13": 13.7, "C22": 31.5, "C23": 11.7, "C33": 34.6, "C44": 4.8, "C55": 9.2, "C66": 6.7}, "density_g_per_cm3": 3.67, "hydrostatic_bulk_modulus_GPa": 14.4, "bulk_modulus_bounds_GPa": [14.4, 16.7], "shear_modulus_bounds_GPa": [6.5, 7.4], "universal_anisotropy_index": 0.84, "bulk_over_shear_modulus": 2.23, "young_moduli_along_x_y_z_GPa": [10.9, 26.4, 22.5], "linear_compressibilities_along_x_y_z_per_TPa": [47.4, 17.7, 4.15], "longitudinal_sound_speed_km_per_s": 2.6, "transverse_sound_speed_km_per_s": 1.38, "mean_sound_speed_km_per_s": 1.54, "debye_temperature_K": 156, "minimum_lattice_thermal_conductivity_W_per_m_K": 0.34}, "ground_state": {"method": "r²SCAN", "program": "dft", "energy_above_hull_meV_per_atom": 0, "magnetic_order": "none"}, "run_times": {"this_property": ["r²SCAN relaxation in a fixed cell for the elastic constants, 7 runs (28 atoms, 32 k-points): from 16 s (3 steps) to 34 s (5 steps) on 16 vCPUs, summing to 3.3 min."]}}